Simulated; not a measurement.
{"formula": "MnP2O6", "space_group": "C2/c", "property": "relaxed structure and formation energy", "method": {"name": "r²SCAN+U (U = 1.7 eV on Mn)", "program": "dft", "known_error": "On oxides and halides with a U in our tests, it missed measured formation enthalpies by 0.03 eV per atom and volumes by 1% on average. Its competing phases and elements may have used any of our builds. Put on one zero, their energies agreed within 0.13 meV per atom in nine of ten, but about one magnetic run in fifty ended in another state."}, "notes": ["A learned potential took the relaxation's first steps, and DFT finished it. No distortion of lower symmetry was looked for, except any that an order of spins or orbitals brings, so the crystal may be unstable against one.", "The hull is built from a list of measured and predicted phases of these elements, in the same method. Most of those were relaxed by a learned potential and then loosely by DFT, which in a few left the potential's cell as it was.", "The energies of the metals with a U, and of O₂, F₂ and Cl₂, each have a shift that is fitted to measured formation enthalpies.", "A label such as Mn1 counts that element's sites, in the structure's order.", "The formation energy is relative to Mn's fitted energy, black P (measured enthalpies usually start from red P or else from white P, which lies higher) and O₂'s fitted energy.", "In our tests on oxides of divalent Mn or Ni, the gap in r²SCAN with a U was mostly too narrow, by up to 1.8 eV.", "r²SCAN+U can choose the wrong magnetic order, or give one to a crystal that really has none."], "caution": "Some of these results are doubtful; see the notes after them.", "structure": {"cell": {"a": 12.113, "b": 8.47, "c": 10.245, "beta": 119.44}, "sites": [["Mn", "4c", 0.25, 0.25, 0], ["Mn", "4e", 0, 0.5442, 0.25], ["P", "8f", 0.0091, 0.2335, 0.4782], ["P", "8f", 0.1938, 0.0069, 0.6943], ["O", "8f", 0.0343, 0.372, 0.4104], ["O", "8f", 0.0455, 0.257, 0.9189], ["O", "8f", 0.0792, 0.1128, 0.1525], ["O", "8f", 0.1378, 0.1354, 0.563], ["O", "8f", 0.2045, 0.423, 0.8229], ["O", "8f", 0.2282, 0.0775, 0.8406]], "relaxed_in": "r²SCAN+U (U = 1.7 eV on Mn)", "before_relaxation": {"source": "a measured one from the Crystallography Open Database", "space_group": "C2/c", "cell": {"a": 12.065, "b": 8.468, "c": 10.17, "beta": 119.29}, "sites": [["Mn", "4c", 0.25, 0.25, 0], ["Mn", "4e", 0, 0.5432, 0.25], ["P", "8f", 0.0092, 0.2328, 0.4771], ["P", "8f", 0.1932, 0.0055, 0.6944], ["O", "8f", 0.0382, 0.3702, 0.4123], ["O", "8f", 0.0454, 0.2579, 0.9196], ["O", "8f", 0.0814, 0.1169, 0.1563], ["O", "8f", 0.1348, 0.1299, 0.5602], ["O", "8f", 0.2041, 0.4236, 0.8224], ["O", "8f", 0.2267, 0.0784, 0.8396]]}}, "values": {"formation_energy_eV_per_atom": -2.426, "energy_above_hull_meV_per_atom": 0, "band_gap_eV": 4.44, "gap_is_direct": false, "least_direct_gap_eV": 4.48, "density_g_per_cm3": 3.09, "volume_Å3_per_atom": 12.71, "magnetic_order": "ferrimagnetic", "kind_of_order_is_decided_in_this_method": false, "net_moment_μB_per_formula_unit": 2.5, "dimensions_of_bonding": 3, "is_polar": false, "nearest_neighbours_Å": {"P–O": 1.47, "Mn–O": 2.08}, "neighbours": {"Mn1": "6 O (2 at 2.11, 2 at 2.18 and 2 at 2.19 Å) [MnO₆ octahedron, angles 84 to 96°]", "Mn2": "6 O (2 at 2.08, 2 at 2.23 and 2 at 2.28 Å) [MnO₆ octahedron, angles 81 to 96°]", "P1 and P2": "4 O at 1.47 to 1.60 Å", "O1 and O6": "1 P at 1.47 Å and 1 Mn at 2.08 to 2.11 Å (P–O–Mn 158 to 159°)", "O2 and O5": "1 P at 1.51 Å and 2 Mn at 2.18 to 2.28 Å", "O3 and O4": "2 P at 1.59 to 1.60 Å (135 to 140° apart)"}, "shortest_distances_of_other_pairs_Å": {"Mn–Mn": 3.34}, "lowest_mixture_of_other_formulas": [{"formula": "MnP4O11", "space_group": "P2_1/c", "share_of_atoms": 0.593, "formation_energy_eV_per_atom": -2.353, "structure_is_from": "the Materials Project"}, {"formula": "Mn2P2O7", "space_group": "C2/m", "share_of_atoms": 0.407, "formation_energy_eV_per_atom": -2.459}], "energy_above_that_mixture_meV_per_atom": -30}, "measured": ["Measured at an unlisted temperature: a = 12.065 Å, b = 8.468 Å, c = 10.170 Å and β = 119.29° (Glaum et al., Zeitschrift für anorganische und allgemeine Chemie 628, 2800, 2002; COD 1534609). The relaxed volume is 1.0% larger. In the measured cell, the relaxed fractional coordinates put every atom within 0.06 Å of its measured place.", "Measured on Mn(PO3)2 (amorphous): density 2.92 g/cm³ (melt-quenched glass).", "Measured: volume 12.59 Å³/atom (diffraction)."], "notes_on_the_results": {"notes": ["Its formula gives only the ratio of its atoms. Judged by their distances, some form P4O12 groups.", "Through its 6 O, each Mn shares edges with 2 Mn, and corners with 6 P. Through its 4 O, each P shares corners with 3 Mn and 2 P (P–O–P 135 to 140°).", "Another structure of this formula, in space group C2/c too, lies 1 meV per atom below the crystal, which counts as a tie, and its volume is about 4% smaller.", "The relaxed crystal is itself among the listed phases, one from the Materials Project, and the Materials Project or the COD lists a sample in its space group.", "The magnetic order is undecided, since the lowest states are too close to rank with confidence.", "The gap depends on the order: in r²SCAN+U and on the same k-points, another state, with opposed spins and no net moment, has a gap that is 0.14 eV wider.", "Occupations of the d shells' natural orbitals, out of 1 for each spin, with U = 1.7 eV on Mn: Mn1, majority 1.00 × 3, 0.99 × 2 and minority 0.08 × 2, 0.03, 0.02 × 2; Mn2, majority 1.00 × 3, 0.99 × 2 and minority 0.07 × 2, 0.02 × 3.", "The band gap is indirect, from the zone-boundary point k = (0.5, 0.5, 0) to Γ. Both edges of the gap belong to the majority spin. The least direct gap within one spin lies at Γ. Here k is in the reciprocal axes of the conventional cell."]}, "run_times": {"relaxation_and_ground_state": ["The learned potential PET-OMat, first guess at the structure, which DFT may not use (36 atoms): 10 s on 4 vCPUs (Intel Xeon).", "r²SCAN+U single point, 2 runs (36 atoms, spin-polarised): 26 s (18 k-points) and 97 s (100 k-points) on 4 vCPUs (Intel Xeon 6975P-C).", "r²SCAN+U single point, 12 runs (spin-polarised): from 7 s (36 atoms, 18 k-points, light settings) to 69 s (36 atoms, 100 k-points) on 16 vCPUs, summing to 4.6 min.", "r²SCAN+U relaxation (36 atoms, 18 k-points, spin-polarised, 7 steps): 36 s on 4 vCPUs (AMD EPYC 9R45).", "r²SCAN+U single point with band energies (36 atoms, 100 k-points, bands at 70 k-points, spin-polarised): 90 s on 16 vCPUs (Intel Xeon).", "r²SCAN+U single point with band energies (36 atoms, 100 k-points, bands at 16 k-points, spin-polarised): 4 s on one H100 GPU.", "Together these used 1.8 vCPU-hours and 4 s of an H100."]}}